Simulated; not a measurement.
{"formula": "CrN", "space_group": "P-6m2", "property": "orbital make-up of the electronic states", "method": {"name": "r²SCAN, with Löwdin's projections of the states", "program": "our DFT code", "known_error": "In our tests on 61 crystals, our DFT code and VASP agreed within 0.05 eV on a centre and 1 point on a share nine times in ten, but another choice of orbitals often changes a share by 10 to 60% of itself, and typically moves a centre by 0.1 eV, or by 0.3 for an early metal's d and 0.7 for a metal's p."}, "notes": ["Our DFT code projects the states on free atoms' orbitals, made orthogonal by Löwdin's method, and our own script averages over energy, so counts and shares are approximate.", "A shell's centre is the mean energy of the middle 80% of its filled states, over all its element's atoms, and its marks are the means around their 10% and 90% points. Its count includes its share of the bonds, so a formally empty shell has one too.", "What a shell has below the lowest energy that is counted, as in the 2s bands of N, O and F, is left out, so its count can be short.", "Energies are from the Fermi level, and states are counted down to −12 eV. A shell may have gaps between its marks, so its centre is a mean and needn't be a level. Weight in a distant band can pull a mark far out, and the centre too.", "Densities of states are of both spins, and are converged to about 5%, except beside narrow peaks and in dips. Those at the Fermi level are averaged over about 0.1 eV, so beside a steep edge they take in its tail.", "The rest of the states lies in shells that aren't named, such as most elements' outer s, or in no orbital, as between the atoms. Most metals' empty p shells aren't projected on, so their neighbours' counts and shares take in part of that weight.", "The remaining notes are on the crystal's structure and ground state.", "r²SCAN can give a metal moments that are too large, or that the real one lacks, and can choose the wrong order."], "caution": "The crystal's structure or ground state is in some doubt; see the notes after the results.", "structure": {"cell": {"a": 2.745, "c": 2.6}, "sites": [["Cr", "1a", 0, 0, 0], ["N", "1d", "1/3", "2/3", 0.5]], "relaxed_in": "r²SCAN", "starting_structure": "a calculated one from the Alexandria database"}, "values": {"filled_shells": {"Cr 3d": {"electrons_per_atom": 4.5, "centre_eV": -3.3, "lower_mark_eV": -7.0, "upper_mark_eV": -0.6}, "N 2p": {"electrons_per_atom": 4.1, "centre_eV": -5.52, "lower_mark_eV": -7.7, "upper_mark_eV": -2.9}}, "states_at_the_fermi_level_per_eV_per_atom": 0.37, "mean_states_per_eV_per_atom_in_ranges_from_the_fermi_level": {"−1.5 to 0 eV": 0.39, "−0.3 to 0 eV": 0.34, "0 to 0.3 eV": 0.42, "0 to 1.5 eV": 0.56}, "shares_at_the_fermi_level_percent": {"Cr 3d": 85, "N 2p": 11, "the rest": 4}, "states_at_the_fermi_level_per_eV_per_atom_of_its_element": {"Cr 3d": 0.62, "N 2p": 0.084}}, "ground_state": {"method": "r²SCAN", "program": "our DFT code", "energy_above_hull_meV_per_atom": 333, "magnetic_order": "antiferromagnetic"}, "notes_on_the_results": {"notes": ["Within 1.5 eV of the Fermi level the density of states, per eV and atom and averaged over about 0.1 eV, is highest (0.81) at +0.50 eV. It stays above half of that from +0.12 to +0.83 eV. Within 1.5 eV of the Fermi level it is lowest (0.21) at −1.20 eV.", "The remaining notes are on the crystal's structure and ground state.", "The crystal lies 333 meV per atom above another structure of this formula, a measured one (COD 9016422) in space group Fm-3m.", "In its magnetic order, a distortion strains the crystal by up to 0.8% and shifts atoms by up to 0.05 Å, which is averaged out in the structure that is given."]}, "run_times": {"this_property": ["Our DFT code, r²SCAN single point with density of states (8 atoms, 800 k-points, 4,536-point k-mesh for the density of states, spin-polarised): 28 s on 16 vCPUs (AMD EPYC)."]}}